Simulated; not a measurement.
{"formula": "BaPdO3", "space_group": "P6_3/mmc", "property": "phonon spectrum", "method": {"name": "harmonic phonons by finite displacements in r²SCAN", "program": "Our DFT code for the forces and phonopy 4.13 for the interpolation, with our own scripts for the force constants and sums", "known_error": "In our tests of r²SCAN, 11 of 136 crystals with a measured structure had an imaginary mode, and in 7 crystals whose lowest mode was at 20i to 73i cm⁻¹, VASP's lay within 9 cm⁻¹ of it."}, "notes": ["The force constants are from frozen waves at 4 distinct wavevectors, on a superlattice that is at least 10 Å across.", "The LO–TO splitting is from Born charges and ε∞ found by perturbation theory in our DFT code with r²SCAN.", "The optical frequencies at Γ are without the shift of the longitudinal modes.", "The zone's boundary is listed only where a wave doubles the cell.", "The dispersion's lines are in the reciprocal axes of the conventional cell, and run from Γ up to the wave that doubles the primitive cell. A point with * is interpolated, which is least sure for the lowest branches, and can make a real mode imaginary. At ζ = 0 the longitudinal modes have their shift for that direction. A mode with * that lies below the lowest calculated one may be the interpolation's own error.", "A negative frequency is an imaginary one.", "The remaining notes are on the crystal's structure and ground state.", "In our tests on compounds of Rh, Ir, Pd, Pt or Au with oxygen or a halogen, the gap in r²SCAN was typically 30 to 50% narrower than HSE06's, which may itself be too wide."], "caution": "Some of these results are doubtful; see the notes after them.", "values": {"has_imaginary_modes": true, "most_imaginary_frequency_cm-1": -55, "most_imaginary_at": "M", "highest_frequency_cm-1": 613, "optical_frequencies_at_gamma_cm-1": [-52, 54, 106, 106, 115, 115, 142, 200, 200, 292, 292, 314, 382, 382, 400, 404, 404, 443, 444, 444, 476, 516, 516, 551, 551, 594, 598], "highest_longitudinal_frequency_at_gamma_cm-1": 609, "frequencies_at_zone_boundary_cm-1": {"M": [-55, 10, 20, 72, 77, 90, 122, 130, 143, 181, 204, 212, 293, 331, 340, 382, 393, 404, 407, 414, 434, 443, 447, 471, 514, 537, 551, 562, 587, 613], "L": [25, 25, 73, 73, 104, 104, 125, 125, 133, 133, 240, 240, 267, 267, 349, 349, 386, 386, 443, 443, 456, 456, 526, 526, 528, 528, 548, 548, 563, 563], "A": [39, 39, 53, 53, 53, 53, 125, 125, 125, 125, 243, 243, 251, 251, 349, 349, 349, 349, 446, 446, 446, 446, 528, 528, 528, 528, 547, 547, 593, 593]}, "dispersion_cm-1": {"(ζ, 0, 0)": {"ζ = 0": [-52, 0, 0, 0, 54, 106, 106, 115, 142, 175, 200, 200, 292, 292, 314, 383, 391, 400, 403, 403, 443, 444, 444, 476, 516, 516, 551, 594, 598, 609], "ζ = 1/4*": [-52, -18, 43, 45, 79, 91, 100, 120, 164, 165, 202, 206, 292, 316, 323, 382, 396, 400, 404, 409, 437, 443, 447, 474, 515, 523, 551, 583, 589, 612], "ζ = 1/2": [-55, 10, 20, 72, 77, 90, 122, 130, 143, 181, 204, 212, 293, 331, 340, 382, 393, 404, 407, 414, 434, 443, 447, 471, 514, 537, 551, 562, 587, 613]}, "(ζ, ζ, 0)": {"ζ = 0": [-52, 0, 0, 0, 54, 106, 106, 115, 142, 175, 200, 200, 292, 292, 314, 383, 391, 400, 403, 403, 443, 444, 444, 476, 516, 516, 551, 594, 598, 609], "ζ = 1/3*": [-57, 13, 13, 69, 97, 97, 122, 122, 139, 185, 209, 209, 318, 318, 335, 393, 397, 397, 409, 409, 432, 446, 446, 471, 519, 519, 560, 585, 589, 589], "ζ = 1/2": [-55, 10, 20, 72, 77, 90, 122, 130, 143, 181, 204, 212, 293, 331, 340, 382, 393, 404, 407, 414, 434, 443, 447, 471, 514, 537, 551, 562, 587, 613]}, "(0, 0, ζ)": {"ζ = 0": [0, 0, 0, 54, 57, 106, 106, 115, 115, 142, 200, 200, 292, 292, 314, 383, 383, 400, 403, 403, 444, 444, 476, 516, 516, 551, 551, 582, 594, 598], "ζ = 1/4*": [-32, -32, 34, 50, 97, 97, 114, 114, 136, 166, 166, 178, 295, 316, 316, 348, 373, 373, 420, 420, 452, 452, 508, 518, 518, 543, 543, 574, 592, 596], "ζ = 1/2": [39, 39, 53, 53, 53, 53, 125, 125, 125, 125, 243, 243, 251, 251, 349, 349, 349, 349, 446, 446, 446, 446, 528, 528, 528, 528, 547, 547, 593, 593]}}, "density_of_states": {"bin_width_cm-1": 40, "percent_of_modes": [6, 5, 11, 8, 5, 3, 2, 4, 7, 7, 7, 9, 5, 10, 8, 1], "percent_imaginary": 1.7}, "mean_frequency_cm-1": null, "zero_point_energy_meV_per_atom": null, "vibrational_entropy_J_per_K_mol_atoms": null, "isochoric_heat_capacity_J_per_K_mol_atoms": null}, "structure": {"cell": {"a": 5.703, "c": 5.257}, "sites": [["Ba", "2c", "1/3", "2/3", 0.25], ["Pd", "2a", 0, 0, 0], ["O", "6h", 0.8455, 0.691, 0.25]], "relaxed_in": "r²SCAN", "starting_structure": "a calculated one from the Open Quantum Materials Database"}, "ground_state": {"method": "r²SCAN", "program": "our DFT code", "energy_above_hull_meV_per_atom": 25, "magnetic_order": "none"}, "notes_on_the_results": {"notes": ["There are imaginary modes at 2 of the 4 wavevectors that were calculated. The lowest calculated mode is 55i cm⁻¹ at M. It has 64% of its kinetic energy on Pd and 34% on O, and moves the atoms mostly along c. So the crystal would distort at 0 K, unless zero-point motion prevents it. Heat can make such a structure stable, which harmonic phonons can't show.", "The sums over the modes don't count as values, since they need every mode to be real. With every imaginary mode, which is 1.7% of all, taken as a real one of the same size, the sums over the zone give a mean frequency of 315 cm⁻¹, a zero-point energy of 58.5 meV per atom, and at 298 K an entropy of 25.4 and a heat capacity of 19.9 J/(K·mol of atoms).", "The remaining notes are on the crystal's structure and ground state.", "The crystal lies 25 meV per atom above another structure of this formula, one built by analogy with a form of BaMnO₃, in space group P6_3cm."]}, "run_times": {"this_property": ["Our DFT code, r²SCAN single point, 7 runs (10 atoms, 6×6×6 k-mesh): 32 to 56 s each on 4 vCPUs (Intel Xeon), summing to 6.0 min.", "Our DFT code, r²SCAN single point, 13 runs (20 atoms, 108 k-points): 22 to 50 s each on 16 vCPUs (Intel Xeon), summing to 6.7 min.", "Our DFT code, r²SCAN DFPT permittivity and Born charges with their ground state (10 atoms, 5×5×5 k-mesh, further k-points of its own for the field's response): 11 s on 16 vCPUs (Intel Xeon).", "phonopy, phonon spectrum and thermal properties from given force constants (10 atoms): 2 s on 4 vCPUs (AMD EPYC).", "phonopy, phonon density of states from given force constants (10 atoms): 2 s on 4 vCPUs (AMD EPYC).", "phonopy, phonon dispersion from given force constants (10 atoms): 2 s on 4 vCPUs (AMD EPYC).", "Together these used 2.2 vCPU-hours."]}}